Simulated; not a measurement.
{"formula": "Ca4HoO(BO3)3", "space_group": "Cm", "property": "elastic stiffness", "method": {"name": "r²SCAN, from the stresses under strains of about 1% with the atoms relaxed, at 0 K", "program": "our DFT code", "known_error": "In our tests of r²SCAN on semiconductors and insulators without moments, the bulk modulus was typically 6% from the measured one (167 crystals), and the shear modulus 4%, mostly too high (57)."}, "notes": ["The constants are the independent ones, in Voigt's notation, with x along a and y in the plane of a and b.", "The first three moduli are a polycrystal's, as Hill's means of Reuss's and Voigt's bounds, and they give the sound speeds and the Debye temperature. The hydrostatic bulk modulus is a single crystal's, in the limit of zero pressure. The minimum conductivity is Cahill's estimate of what vibrations alone would carry in the same solid fully disordered, at high temperature, and isn't the crystal's.", "An elastically stable crystal can still have unstable vibrations.", "With 4f held in the core, any softening from those electrons' order or their response to a strain is left out. In our tests on 19 such crystals of trivalent lanthanides, eight of them elements, the bulk modulus was typically 4% from the measured one.", "The remaining notes are on the crystal's structure and ground state.", "Ho is calculated as trivalent, with its 4f electrons held in the core, so their moment and levels are left out. Its PAW file is pslibrary's, regenerated with an added f projector that was set by agreement with VASP.", "The gap in r²SCAN is usually too narrow, but the 4f levels that are left out, above all Pr's and Tb's, can really lie inside a wide gap, and make the real one narrower still."], "structure": {"cell": {"a": 8.05, "b": 15.956, "c": 3.514, "beta": 101.18}, "sites": [["Ca", "4b", 0, 0.1119, 0], ["Ca", "4b", 0.1198, 0.317, 0.324], ["Ho", "2a", 0.3619, 0, 0.6757], ["B", "2a", 0.7306, 0, 0.3717], ["B", "4b", 0.3078, 0.1936, 0.7534], ["O", "2a", 0.1912, 0, 0.0971], ["O", "2a", 0.556, 0, 0.2751], ["O", "4b", 0.1487, 0.1731, 0.5569], ["O", "4b", 0.3172, 0.4253, 0.42], ["O", "4b", 0.331, 0.2679, 0.9529], ["O", "4b", 0.4432, 0.14, 0.7471]], "relaxed_in": "r²SCAN", "starting_structure": "a calculated one from the Open Quantum Materials Database"}, "values": {"bulk_modulus_GPa": 111, "shear_modulus_GPa": 45.4, "young_modulus_GPa": 120, "poisson_ratio": 0.32, "elastically_stable": true, "elastic_constants_GPa": {"C11": 184, "C12": 71.8, "C13": 85.7, "C22": 187, "C23": 72.3, "C33": 170, "C44": 28.1, "C55": 47.4, "C66": 56.5, "C15": 6.1, "C25": 1.1, "C35": 4.4, "C46": 5.5}, "density_g_per_cm3": 3.88, "hydrostatic_bulk_modulus_GPa": 111, "bulk_modulus_bounds_GPa": [111, 111], "shear_modulus_bounds_GPa": [43.6, 47.2], "universal_anisotropy_index": 0.42, "bulk_over_shear_modulus": 2.45, "young_moduli_along_x_y_z_GPa": [133, 148, 121], "linear_compressibilities_along_x_y_z_per_TPa": [2.78, 3.04, 3.2], "longitudinal_sound_speed_km_per_s": 6.65, "transverse_sound_speed_km_per_s": 3.42, "mean_sound_speed_km_per_s": 3.83, "debye_temperature_K": 494, "minimum_lattice_thermal_conductivity_W_per_m_K": 1.4}, "ground_state": {"method": "r²SCAN", "program": "our DFT code", "energy_above_hull_meV_per_atom": 5, "magnetic_order_without_4f_moments": "none"}, "run_times": {"this_property": ["Our DFT code, r²SCAN relaxation in a fixed cell for the elastic constants, 9 runs (18 atoms, 84 k-points): from 18 s (4 steps) to 33 s (5 steps) on 16 vCPUs (AMD EPYC), summing to 4.1 min."]}}